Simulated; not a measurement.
{"formula": "Sr3PtZn2", "space_group": "Pnma", "property": "plasma frequency and Fermi velocity", "method": {"name": "r²SCAN", "program": "The DFT code and BoltzTraP2 26.3.1", "known_error": "In our tests on 28 metals, its plasma frequencies missed the measured ones by 13% in the median and were mostly too high, most of all in the magnets Fe and FeSn, at 1.7 and 2.6 times the measured."}, "notes": ["BoltzTraP2 interpolated the bands from 915 irreducible k-points. The sums over the Fermi surface are at 300 K, without spin–orbit coupling. The plasma frequency is Drude's, unscreened. All electrons are taken to have one mean free path λ, which isn't calculated. Correlations that make electrons heavier are left out."], "values": {"plasma_frequency_eV": 2.14, "rms_fermi_velocity_1e5_m_per_s": 2.9, "resistivity_times_mean_free_path_1e-16_ohm_m2": 34.0, "lowest_plasma_frequency_eV": 1.66, "highest_plasma_frequency_eV": 2.82, "resistivity_times_mean_free_path_along_best_axis_1e-16_ohm_m2": 22.1, "resistivity_times_mean_free_path_along_worst_axis_1e-16_ohm_m2": 49.8}, "structure": {"cell": {"a": 12.718, "b": 4.44, "c": 12.998}, "sites": [["Sr", "4c", 0.0591, 0.25, 0.1268], ["Sr", "4c", 0.2167, 0.25, 0.7958], ["Sr", "4c", 0.3872, 0.25, 0.0509], ["Pt", "4c", 0.1234, 0.25, 0.3679], ["Zn", "4c", 0.2906, 0.25, 0.4844], ["Zn", "4c", 0.4681, 0.25, 0.8141]], "relaxed_in": "r²SCAN", "starting_structure": "a calculated one from the Alexandria database"}, "ground_state": {"method": "r²SCAN", "program": "dft", "energy_above_hull_meV_per_atom": 7, "magnetic_order": "none"}, "notes_on_the_results": {"notes": ["The plasma frequency is 2.82 eV along b, 1.74 along a and 1.66 along c, with a root mean square of 2.14. On their own k-mesh, these sums have 0.64 states per eV and atom at the Fermi level.", "The resistivity times λ is 22.1 × 10⁻¹⁶ Ω m² along b, 44.0 along a and 49.8 along c, with a harmonic mean of 34.0."]}, "run_times": {"this_property": ["r²SCAN single point with band energies, 10 runs (24 atoms, 81 k-points): from 19 s (bands at 28 k-points) to 2.1 min (bands at 320 k-points) on 16 vCPUs, summing to 11 min.", "BoltzTraP2, band interpolation and Boltzmann transport, 5 runs (24 atoms, 12 bands): from 3 s (28 irreducible k-points) to 6 s (915 irreducible k-points) on 4 vCPUs (Intel Xeon), summing to 18 s.", "Together these used 2.9 vCPU-hours."]}}